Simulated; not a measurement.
{"formula": "Ag5Cu3F12", "space_group": "P-62m", "property": "magnetic ground state among collinear orders", "method": {"name": "r²SCAN+U (U = 3 eV on Cu)", "program": "dft", "known_error": "It can choose the wrong order, or give one to a crystal that really has none, and on three antiferromagnets of divalent Cu in our tests, r²SCAN with a U made the strongest coupling 1.3 to 1.9 times the measured one. Its competing phases and elements may have used one too. Put on one zero, their energies agreed within 0.13 meV per atom in nine of ten, but about one magnetic run in fifty ended in another state."}, "notes": ["The moments are spins alone, and a site's is that within a sphere whose radius is about 0.4 of its atom's shortest bond.", "A label such as Ag1 counts that element's sites, in the structure's order."], "caution": "Some of these results are doubtful; see the notes after them.", "values": {"magnetic_order": "ferromagnetic", "kind_of_order_is_decided_in_this_method": false, "net_moment_μB_per_formula_unit": 4.0, "magnetisation_T": 0.18, "site_moments_μB": {"Ag1": 0.08, "Ag2": 0.18, "Cu": 0.8, "F1": 0.04, "F2": 0.1, "F3": 0.07}, "spin_polarisation_at_fermi_level_percent": -91, "whole_band_gap_of_the_insulating_spin_eV": 2.21, "list_of_orders": [{"order": "parallel spins", "energy_meV_per_magnetic_atom": 0}, {"order": "spins opposed in none of the Cu–Cu pairs at 3.26 Å, 2/3 at 5.44 Å and none at 5.72 Å", "energy_meV_per_magnetic_atom": 1.2}, {"order": "spins opposed in none of the Cu–Cu pairs at 3.26 Å, 2/3 at 5.44 Å and 2/3 at 5.72 Å", "energy_meV_per_magnetic_atom": 1.8}, {"order": "spins opposed in none of the Cu–Cu pairs at 3.26 Å, 1/3 at 5.44 Å and 2/3 at 5.72 Å", "energy_meV_per_magnetic_atom": 2.7}, {"order": "spins opposed in all of the Cu–Cu pairs at 3.26 Å, none at 5.44 Å and none at 5.72 Å", "energy_meV_per_magnetic_atom": 4.0}]}, "structure": {"cell": {"a": 9.577, "c": 3.255}, "sites": [["Ag", "2c", "1/3", "2/3", 0], ["Ag", "3f", 0.2682, 0, 0], ["Cu", "3g", 0.655, 0, 0.5], ["F", "3f", 0.5223, 0, 0], ["F", "3f", 0.8076, 0, 0], ["F", "6k", 0.226, 0.782, 0.5]], "relaxed_in": "r²SCAN+U (U = 3 eV on Cu)", "starting_structure": "a calculated one from the Alexandria database"}, "ground_state": {"method": "r²SCAN+U", "program": "dft", "energy_above_hull_meV_per_atom": 13}, "notes_on_the_results": {"notes": ["By their coarse meshes of k-points, the list's energies can be several meV off.", "The polarisation is averaged over about 0.1 eV, and is negative since it favours the minority spin.", "The magnetic order is undecided, since the lowest states are too close to rank with confidence. One of them has opposed spins and no net moment, and the values are for another. The pairs that F bridges at over 140° are Ag–F–Ag at 4.45 Å (152°).", "This is the lowest state found from 13 collinear starts. The list's distances and energies, per Cu, are from rougher runs with fewer k-points, on the structure relaxed from parallel spins. With the full k-points, and relaxed only where that promised a gain, the best other state lies 1.2 meV per Cu higher. The list leaves out further states, from +4.5 up.", "The electrons with a U may settle in several states, and this is the lowest that a search found in this cell.", "It is a half-metal, with its gap in the majority spin. The polarisation's average reaches an edge of that gap, so the polarisation isn't a half-metal's 100% in the other spin, and the crystal may only be near one.", "The crystal comes out as a metal with its U, which suits insulators: a U favours moments, and an order of charges or orbitals that would open a gap can be missed."]}}